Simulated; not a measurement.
{"fragment": "Al(N(CH3)2)(Me-amd)", "formula": "AlC6H15N3", "abbreviations": {"Me-amd": "N,N'-dimethylacetamidinate, C4H9N2"}, "face": "η₂-CuAl(001)", "about": "Part of a network of reactions for the thermal atomic layer deposition of CuAl on itself. The slab was cut from the crystal at rev-vdW-DF2's lattice (a = 12.064, b = 4.085, c = 6.914 Å), and is 11.3 Å thick, with its lowest 70% of atoms held and Al and Cu outermost. That cell is monoclinic, with β = 124.9°. In rev-vdW-DF2 it had the lowest surface energy of 43 endings of 6 low-index faces that aren't polar, each in its smallest cell, at chemical potentials midway between those of the film's equilibria with its two neighbouring solids. In rev-vdW-DF2's tests of this slab with Cl, CO and an adatom, a finer k-mesh than the energies' moved an energy of adsorption by up to 0.02 eV (1.6%), a wider cell (where the site was the same) by 0.01 eV (1.1%), and more held layers by 0.05 eV (3.6%), where the percentages are of those energies' mean size. The film is taken to be this form of the crystal, though it may grow in another, or be amorphous.", "method": "Plane-wave PAW DFT. rev-vdW-DF2 made the structures and vibrations, from starts that learned potentials proposed, and r²SCAN+rVV10, optB88-vdW and RPBE are single points on those structures. optB88-vdW is close kin to rev-vdW-DF2, so their agreement shows little, and RPBE has no dispersion, so it binds large fragments too weakly. A star marks what is adsorbed. Each fragment is alone in its cell on a clean face, where a film that grows is crowded and rough. Energies are electronic, with no zero-point energy unless they say so. The slab is Al72Cu66, with its lowest 96 atoms held, in a cell of 1.48 nm² by 30 Å, with a dipole correction. Its k-mesh is 2×2 shifted for structures and 3×3 shifted for energies, which are extrapolated from a Gaussian smearing of 0.2 eV. Each energy had a search for lower electronic states. rev-vdW-DF2's also tested for a magnet, and the other methods have spin only where it found one. Free molecules and solids were relaxed in rev-vdW-DF2 too, in cells and meshes of their own, and each method has one cutoff for them and the slab. Atoms count as bonded within 1.22 times the sum of their covalent radii plus 0.1 Å, and hollows of different stacking aren't told apart. Wavenumbers are with the slab held still, so by the reduced mass the stretch of a bond to one of its atoms is too low, by up to about half where that atom is much the lighter.", "search": "The learned potential PET-MAD relaxed 112 starts, which were made by docking it at random sites. It then tried 96 changes to the lowest. Another learned potential relaxed 144 more starts. DFT relaxed 4 of the proposed structures.", "known_errors": ["Against 9 binding energies of H, O and small molecules on Ru, Rh and Ir, derived from measurements, the mean absolute error was 0.33 eV (29% of the mean size) in rev-vdW-DF2, 0.49 (43%) in r²SCAN+rVV10, 0.33 (29%) in optB88-vdW and 0.29 (25%) in RPBE. In rev-vdW-DF2, all of them were too strong. RPBE's error is mostly that of NH₃ and two alkanes, which it binds too weakly or not at all. In rev-vdW-DF2, 7 differences between them of over 0.2 eV (0.61 on average) were 25% off, and 100% had the right sign. So rev-vdW-DF2 missed our pass mark (0.2 eV and 25%, with differences under 50% off and 85% right in sign). Trends between faces are barely tested. No measured case had a halogen, a precursor or a large ligand, or was on Mo or a compound.", "In all 26 whole reactions that were checked against tabulated enthalpies (of metal halides, carbonyls and RuO₄), all four methods put the way from the gaseous precursor to the film too far uphill, by a mean 1.6 to 1.9 eV a molecule (47% to 57% of the mean size). Their spread doesn't show this error, and how it's shared among the steps is unknown.", "A random 75 early fragments were searched again, about three times as hard and from another seed. In rev-vdW-DF2 that found a state over 0.1 eV lower (3% of a mean formation energy) in 6 of them, by at most 0.8 eV. The larger ones among them had had about 50 to 65 starts on PET-MAD, where later ones have 112."], "first_starts_that_became_something_else_on_PET-MAD": {"Al(CH3CNCH3)(N(CH3)2)(CH3N)*": 1}, "formation_energy_eV": {"reaction": "Al(solid) + 6 CH4(g) + 3 NH3(g) → Al(N(CH3)2)(Me-amd)* + 9 H2(g)", "rev-vdW-DF2": 3.0, "r²SCAN+rVV10": 3.72, "optB88-vdW": 2.51, "RPBE": 6.05, "range": "3.54 eV, 93% of their mean size (1.21 eV without RPBE)", "signs": "agree"}, "in_rev-vdW-DF2": {"bonded": "Al to 2 Al and 1 Cu; N to 1 Al (×2); C to 1 Al", "bonds_to_the_slab_Å": {"Al1–Cu(s)": [2.39], "Al1–Al(s)": [2.87, 2.87], "N15–Al(s)": [1.99], "C16–Al(s)": [2.08], "N21–Al(s)": [1.99]}, "own_bonds_Å": {"Al1–N6": 1.8, "C2–N6": 1.45, "N6–C7": 1.45, "Al1–N15": 1.97, "C11–N15": 1.48, "Al1–C16": 2.54, "N15–C16": 1.55, "C16–C17": 1.52, "Al1–N21": 1.97, "C16–N21": 1.55, "N21–C22": 1.48}, "bader_charge_e": -0.99, "bader_charges_e": {"Al1": 2.23, "C2": 0.36, "N6": -1.42, "C7": 0.36, "C11": 0.31, "N15": -1.48, "C16": -0.08, "C17": 0.02, "N21": -1.48, "C22": 0.31}, "work_function_eV": {"clean": 4.1, "with_it": 3.69}, "d_band_centre_of_the_bonded_atoms_when_clean_eV": -3.42, "largest_move_of_a_slab_atom_Å": 0.45, "poses_and_their_eV_above_it_on_the_structures_mesh": [["Al to 2 Al and 1 Cu; N to 1 Al (×2); C to 1 Al", 0.0], ["Al to 2 Al and 1 Cu; N to 1 Al (×2); C to 1 Al", 0.05], ["Al to 3 Al and 2 Cu; N to 1 Al (×2)", 0.2], ["Al to 2 Al and 1 Cu; N to 1 Al", 0.38]], "structure_Å": "Al1 0.00 0.00 2.12; C2 0.44 0.15 4.94; H3 -0.60 -0.20 4.92; H4 0.46 1.10 5.52; H5 1.03 -0.59 5.52; N6 0.97 0.33 3.60; C7 2.34 0.79 3.60; H8 2.71 0.91 2.57; H9 2.45 1.76 4.12; H10 3.02 0.07 4.12; C11 -2.50 1.58 2.89; H12 -2.47 1.23 3.93; H13 -3.55 1.76 2.61; H14 -1.97 2.54 2.83; N15 -1.85 0.64 1.95; C16 -2.39 -0.81 1.91; C17 -3.28 -1.11 3.11; H18 -4.19 -0.49 3.06; H19 -3.62 -2.15 3.07; H20 -2.80 -0.94 4.08; N21 -1.08 -1.63 1.95; C22 -1.03 -2.77 2.89; H23 -1.75 -3.56 2.61; H24 -0.02 -3.21 2.84; H25 -1.21 -2.47 3.93; Cu(s) 0.67 0.22 -0.16; Al(s) -1.50 1.51 0.19; Al(s) -0.27 -2.11 0.19; Al(s) -3.47 -1.17 0.17"}, "run_times": ["a search for a fragment's poses with the learned potential PET-MAD (163 atoms): 2,011 s on 16 vCPUs (Intel Xeon).", "relaxations with a learned potential, and not DFT (163 atoms): 26 s on one shared H100.", "rev-vdW-DF2 relaxation of a slab, 5 runs (138 to 163 atoms): 83 to 1,628 s each on 16 vCPUs (AMD EPYC, Intel Xeon).", "rev-vdW-DF2 single point on a slab, with a search for lower electronic states, 3 runs (138 to 163 atoms): 58 to 2,637 s each on 16 vCPUs (AMD EPYC, Intel Xeon).", "r²SCAN+rVV10 single point on a slab, with a search for lower electronic states, 2 runs (138 to 163 atoms): 311 to 577 s each on 16 vCPUs (AMD EPYC).", "optB88-vdW single point on a slab, with a search for lower electronic states, 2 runs (138 to 163 atoms): 210 to 238 s each on 16 vCPUs (Intel Xeon).", "RPBE single point on a slab, with a search for lower electronic states, 2 runs (138 to 163 atoms): 86 to 166 s each on 16 vCPUs (AMD EPYC, Intel Xeon).", "rev-vdW-DF2 force constants of an adsorbate by finite differences in the DFT code, 5 runs (163 atoms): 1,108 to 1,656 s each on 16 vCPUs (AMD EPYC, Intel Xeon)."]}